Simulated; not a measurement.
{"formula": "SrPdPtBi2", "space_group": "P2_1/m", "property": "orbital make-up of the electronic states", "method": {"name": "r²SCAN+rVV10, with Löwdin's projections of the states", "program": "our DFT code", "known_error": "In our tests on 61 crystals, our DFT code and VASP agreed within 0.05 eV on a centre and 1 point on a share nine times in ten, but another choice of orbitals often changes a share by 10 to 60% of itself, and typically moves a centre by 0.1 eV, or by 0.3 for an early metal's d and 0.7 for a metal's p."}, "notes": ["Our DFT code projects the states on free atoms' orbitals, made orthogonal by Löwdin's method, and our own script averages over energy, so counts and shares are approximate.", "A shell's centre is the mean energy of the middle 80% of its filled states, over all its element's atoms, and its marks are the means around their 10% and 90% points. Its count includes its share of the bonds, so a formally empty shell has one too.", "Energies are from the Fermi level, and states are counted down to −12 eV, or −17 for Bi 6s and Bi 6p. A shell may have gaps between its marks, so its centre is a mean and needn't be a level. Weight in a distant band can pull a mark far out, and the centre too.", "Densities of states are of both spins, and are converged to about 5%, except beside narrow peaks and in dips. Those at the Fermi level are averaged over about 0.1 eV, so beside a steep edge they take in its tail.", "The rest of the states lies in shells that aren't named, such as most elements' outer s, or in no orbital, as between the atoms. Most metals' empty p shells aren't projected on, so their neighbours' counts and shares take in part of that weight.", "The empty d shell of Sr is projected on for the shares, and not for the counts.", "The d shell of Sr is wide enough to take in part of the neighbours' states, so its weight at the Fermi level can be too high.", "These states are calculated without spin–orbit coupling, which would split Bi 6p and Pt 5d."], "caution": "The crystal's structure or ground state is in some doubt; see the notes after the results.", "values": {"filled_shells": {"Pd 4d": {"electrons_per_atom": 9.4, "centre_eV": -3.15, "lower_mark_eV": -4.5, "upper_mark_eV": -1.7}, "Pt 5d": {"electrons_per_atom": 9.2, "centre_eV": -3.19, "lower_mark_eV": -4.8, "upper_mark_eV": -1.5}, "Bi 6s": {"electrons_per_atom": 1.8, "centre_eV": -11.32, "lower_mark_eV": -12.4, "upper_mark_eV": -5.2}, "Bi 6p": {"electrons_per_atom": 3.5, "centre_eV": -3.31, "lower_mark_eV": -5.6, "upper_mark_eV": -0.6}}, "states_at_the_fermi_level_per_eV_per_atom": 0.43, "mean_states_per_eV_per_atom_in_ranges_from_the_fermi_level": {"−1.5 to 0 eV": 0.51, "−0.3 to 0 eV": 0.44, "0 to 0.3 eV": 0.46, "0 to 1.5 eV": 0.36}, "shares_at_the_fermi_level_percent": {"Bi 6p": 43, "Pt 5d": 17, "Sr 4d": 15, "Pd 4d": 9, "Bi 6s": 4, "the rest": 11}, "states_at_the_fermi_level_per_eV_per_atom_of_its_element": {"Sr 4d": 0.33, "Pd 4d": 0.2, "Pt 5d": 0.37, "Bi 6s": 0.041, "Bi 6p": 0.46}}, "structure": {"cell": {"a": 5.03, "b": 4.746, "c": 10.549, "beta": 93.39}, "sites": [["Sr", "2e", 0.2345, 0.25, 0.2398], ["Pd", "2e", 0.2623, 0.25, 0.6284], ["Pt", "2e", 0.8287, 0.25, 0.9982], ["Bi", "2e", 0.3138, 0.25, 0.885], ["Bi", "2e", 0.751, 0.25, 0.5059]], "relaxed_in": "r²SCAN+rVV10", "starting_structure": "a calculated one, made by putting other elements into a structure from the Materials Project or the Crystallography Open Database and relaxing it with the learned potential PET-OMat"}, "ground_state": {"method": "r²SCAN+rVV10", "program": "our DFT code", "energy_above_hull_meV_per_atom": 22, "magnetic_order": "none"}, "notes_on_the_results": {"notes": ["Within 1.5 eV of the Fermi level the density of states, per eV and atom and averaged over about 0.1 eV, is highest (0.62) at the lower end of that range. Within 1.5 eV of the Fermi level it is lowest (0.24) at the upper end of that range.", "The remaining notes are on the crystal's structure and ground state.", "Another structure of this formula, one from OQMD in space group P2_1/m too but with its atoms arranged differently, lies 14 meV per atom below the crystal."]}, "run_times": {"this_property": ["Our DFT code, r²SCAN+rVV10 single point with density of states, 2 runs (10 atoms, 224 k-points, 1,274-point k-mesh for the density of states): 57 to 61 s each on 16 vCPUs (AMD EPYC).", "Of these, the runs added for the analysis of the shells (methods run: r²SCAN+rVV10) used 16 vCPU-minutes.", "Of these, the runs added for the analysis of the Fermi level (methods run: r²SCAN+rVV10) used 15 vCPU-minutes.", "A calculation may also rest on runs that weren't added for it."]}}